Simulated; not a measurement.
{"formula": "Ag4Sn2Se5", "space_group": "R-3m", "property": "electric field gradients and quadrupole couplings", "method": {"name": "r²SCAN+rVV10", "program": "dft", "known_error": "In our tests on 74 crystals, 83 quadrupole couplings of various elements lay typically 10% from the measured ones, and within 25% four times in five, though small ones can be far off."}, "notes": ["The gradients are for atoms at rest. Vzz is the tensor's principal value of largest size. A site's number counts its element's sites in the structure's order.", "Spin–orbit coupling is left out, which can move the gradients at and beside Sn. In our tests it moved some heavy elements' by next to nothing, and Bi's in Bi₂Se₃ by over half."], "caution": "Some of these results are doubtful; see the notes after them.", "structure": {"cell": {"a": 4.161, "c": 54.595}, "sites": [["Ag", "6c", 0, 0, 0.086], ["Ag", "6c", 0, 0, 0.1845], ["Sn", "6c", 0, 0, 0.3657], ["Se", "3a", 0, 0, 0], ["Se", "6c", 0, 0, 0.1324], ["Se", "6c", 0, 0, 0.2705]], "relaxed_in": "r²SCAN+rVV10", "starting_structure": "a calculated one from the Alexandria database"}, "values": {"sites": {"Ag1": {"Vzz_1e21_V_per_m2": -6.01, "asymmetry": 0.0, "Vzz_axis": "along c (towards a neighbouring Se)"}, "Ag2": {"Vzz_1e21_V_per_m2": 3.61, "asymmetry": 0.0, "Vzz_axis": "along c (towards a neighbouring Se)"}, "Sn": {"Vzz_1e21_V_per_m2": 0.66, "asymmetry": 0.0}, "Se1": {"Vzz_1e21_V_per_m2": 1.72, "asymmetry": 0.0}, "Se2": {"Vzz_1e21_V_per_m2": -0.76, "asymmetry": 0.0}, "Se3": {"Vzz_1e21_V_per_m2": 0.71, "asymmetry": 0.0}}}, "ground_state": {"method": "r²SCAN+rVV10", "program": "dft", "energy_above_hull_meV_per_atom": 137, "magnetic_order": "none"}, "notes_on_the_results": {"notes": ["By Löwdin's projections, Ag1's d orbitals hold 9.86 electrons, and dxy + dx²−y² − (dxz + dyz)/2 − dz² is +0.02, with z along the axis of Vzz; Ag2's d orbitals hold 9.80 electrons, and dxy + dx²−y² − (dxz + dyz)/2 − dz² is −0.03, with z along the axis of Vzz. These counts move charge from anions to cations, so they compare only between sites with like neighbours, and to about 0.03 electron. A positive imbalance makes Vzz more positive, but uneven p orbitals, which aren't counted, often outweigh it.", "At Sn, Se1, Se2 and Se3, a coarser mesh of k-points may change the gradient by up to a quarter, or by 0.04 × 10²¹ V/m² where it is small."]}, "run_times": {"this_property": ["r²SCAN+rVV10 single point with electric field gradients, 2 runs (11 atoms): 10 s (361 k-points) and 11 s (675 k-points) on 16 vCPUs (AMD EPYC).", "r²SCAN+rVV10 single point (11 atoms, 361 k-points): 13 s on 16 vCPUs (AMD EPYC).", "Together these used 9.1 vCPU-minutes."]}}